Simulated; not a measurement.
{"formula": "Na2LiMnCl6", "space_group": "P1", "property": "orbital make-up of the electronic states", "method": {"name": "r²SCAN+U (U = 1.7 eV on Mn), with Löwdin's projections of the states", "program": "our DFT code", "known_error": "In our tests on eleven compounds of Cr to Ni, VASP's U, which acts on other orbitals than our DFT code's, gave the d states 1 to 9 points more of the valence edge, in one made the lowest empty state another band's, and moved the d states' centre up by up to 0.4 eV and the anion's p down by up to 0.6 in the five where those were compared, while another choice of orbitals often changes a share by 10 to 60% of itself."}, "notes": ["Our DFT code projects the states on free atoms' orbitals, made orthogonal by Löwdin's method, and our own script averages over energy, so counts and shares are approximate.", "A shell's centre is the mean energy of the middle 80% of its filled states, over all its element's atoms, and its marks are the means around their 10% and 90% points. Its count includes its share of the bonds, so a formally empty shell has one too.", "Energies are from the valence-band top, and states are counted down to −12 eV, or −17 for Cl 3p. A shell may have gaps between its marks, so its centre is a mean and needn't be a level. Weight in a distant band can pull a mark far out, and the centre too.", "The U lowers the filled states of the shell that it acts on and raises the empty ones, so these figures depend on its size.", "The shares of the highest filled and the lowest empty state are means over any states that are degenerate with them. Those within 0.3 eV can differ, since a flatter band nearby can outweigh that state.", "The rest of the states lies in shells that aren't named, such as most elements' outer s, or in no orbital, as between the atoms. Most metals' empty p shells aren't projected on, so their neighbours' counts and shares take in part of that weight.", "The remaining notes are on the crystal's structure and ground state.", "In our tests on five chlorides and bromides, the gap in r²SCAN with a U was up to 1.5 eV too narrow.", "r²SCAN+U can choose the wrong magnetic order, or give one to a crystal that really has none."], "caution": "The crystal's structure or ground state is in some doubt; see the notes after the results.", "structure": {"cell": {"a": 6.539, "b": 6.736, "c": 6.807, "alpha": 63.45, "beta": 63.41, "gamma": 61.77}, "sites": [["Na", "1a", 0, 0, 0], ["Na", "1a", 0.4796, 0.4629, 0.5337], ["Li", "1a", 0.2398, 0.1918, 0.3528], ["Mn", "1a", 0.6894, 0.6775, 0.9172], ["Cl", "1a", 0.0267, 0.7903, 0.699], ["Cl", "1a", 0.342, 0.5676, 0.1487], ["Cl", "1a", 0.4245, 0.043, 0.6604], ["Cl", "1a", 0.5807, 0.8918, 0.1628], ["Cl", "1a", 0.8057, 0.4459, 0.6937], ["Cl", "1a", 0.9245, 0.3083, 0.1988]], "relaxed_in": "r²SCAN+U (U = 1.7 eV on Mn)", "starting_structure": "a calculated one from the Alexandria database"}, "values": {"filled_shells": {"Mn 3d": {"electrons_per_atom": 5.0, "centre_eV": -3.77, "lower_mark_eV": -4.7, "upper_mark_eV": -1.5}, "Cl 3p": {"electrons_per_atom": 5.6, "centre_eV": -1.84, "lower_mark_eV": -3.5, "upper_mark_eV": -0.8}}, "shares_within_0.3_eV_of_the_valence_band_top_percent": {"Cl 3p": 78, "Mn 3d": 20, "the rest": 2}, "shares_within_0.3_eV_of_the_conduction_band_bottom_percent": {"Cl 3p": 59, "Mn 3d": 38, "the rest": 3}, "shares_of_the_highest_filled_state_percent": {"Cl 3p": 79, "Mn 3d": 19, "the rest": 1}, "shares_of_the_lowest_empty_state_percent": {"Cl 3p": 58, "Mn 3d": 38, "the rest": 4}, "other_spins_edge_below_the_valence_band_top_eV": 0.56, "other_spins_edge_above_the_conduction_band_bottom_eV": 2.63, "top_and_bottom_have_opposite_spins": false}, "ground_state": {"method": "r²SCAN+U", "program": "our DFT code", "energy_above_hull_meV_per_atom": 32, "magnetic_order": "ferromagnetic", "kind_of_order_is_decided_in_this_method": false}, "notes_on_the_results": {"notes": ["The remaining notes are on the crystal's structure and ground state.", "The magnetic order is undecided, since the lowest states are too close to rank with confidence.", "The gap depends on the order: in r²SCAN+U and on the same k-points, another state, with opposed spins and no net moment, has a gap that is 0.09 eV wider.", "The electrons with a U may settle in several states, and this is the lowest that a search found in this cell."]}, "run_times": {"this_property": ["Our DFT code, r²SCAN+U single point with density of states (10 atoms, 150 k-points, 10×10×10 k-mesh for the density of states, spin-polarised): 2.8 min on 16 vCPUs (Intel Xeon)."]}}